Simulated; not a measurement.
{"formula": "Ba3SrO4", "space_group": "Cmmm", "property": "point defect", "of": {"defect": "interstitial Ba"}, "method": {"name": "r²SCAN supercell at one k-point, searched from several starting structures in PBEsol, relaxed in VASP, given its energies by single points in our DFT code, corrected for its size, and set against HSE06's band edges", "program": "VASP 6.6.1 for the supercells' structures, with our DFT code for their energies, our DFT code for the band edges and the permittivity, and pydefect 0.10.1 for the correction", "known_error": "This sort of defect wasn't checked systematically, but donors' levels deeper than 0.1 eV were 0.4 eV from measured ones on average, and anion vacancies' 0.6 eV; formation energies were 0.5 eV off for Schottky and Frenkel pairs, nearly all in halides, and a like calculation of neutral oxygen vacancies was 0.8 eV off. All those tests but the oxygen vacancies' had VASP's energies for the supercells, and not our DFT code's. The cells weren't relaxed again in our DFT code, which would usually change the energies only slightly."}, "notes": ["Charges from +2 to 0 were calculated, in a supercell of 48 atoms whose images lie 10.2 Å apart. There, at one mean-value k-point, away from Γ, VASP relaxed 16 defect structures with PBEsol, and then, with r²SCAN, the best at each charge that the defect held. A relaxation stops, often at its first step in the second functional, once it is predicted to gain under 4 meV more in the first or 8 meV in the second, and that gain is counted. One that runs out of steps may have up to 50 meV left. The size correction (after Kumagai and Oba) uses a static permittivity of 49 to 64 by axis.", "Only its likeliest places were calculated, so a lower one may have been missed. Only the nearest neighbours are listed, so longer bonds may be left out. HSE06 often makes so wide a gap too narrow, by a few tenths of an eV or, in the widest, by over 2 eV, so levels may lie further from one edge or both than is given, and one just inside the true gap may be missed. The edges' error also passes into the formation energies of charged states, and of those with a shallow or localised carrier.", "The remaining notes are on the crystal's structure and ground state.", "The gap in r²SCAN is typically 20 to 30% too narrow, by our tests."], "structure": {"cell": {"a": 7.719, "b": 10.903, "c": 3.853}, "sites": [["Ba", "2a", 0, 0, 0], ["Ba", "4f", 0.25, 0.25, 0.5], ["Sr", "2b", 0.5, 0, 0], ["O", "4h", 0.2595, 0, 0.5], ["O", "4i", 0, 0.2559, 0]], "relaxed_in": "r²SCAN", "starting_structure": "a calculated one from the Alexandria database"}, "values": {"host_band_gap_eV": 3.4, "stable_charges": [2, 1, 0], "further_charges_may_be_stable": true, "transition_levels": [{"charges": "+2/+1", "above_valence_band_eV": 3.39, "below_conduction_band_eV": 0.01, "kind": "shallow donor"}, {"charges": "+1/0", "above_valence_band_eV": 3.4, "below_conduction_band_eV": 0.0, "kind": "shallow donor"}], "formation_energy_with_fermi_level_at_valence_band_top_eV": {"+2": -2.65, "+1": 0.73, "0": 4.13}, "formation_energy_with_fermi_level_in_mid_gap_eV": 0.74, "growth_for_these_energies": {"favours_the_defect": "most", "chemical_potentials_from_elements_at_0_K_eV": {"Ba": -0.06}, "in_equilibrium_with": ["the phases into which the crystal would decompose, in its place", "solid BaO from the Materials Project", "solid Ba₂O from our own calculations"]}, "opposite_growth": {"chemical_potentials_from_elements_at_0_K_eV": {"Ba": -4.42}, "in_equilibrium_with": ["the phases into which the crystal would decompose, in its place", "O₂ gas at 1000 K and 1 bar", "solid BaO from the Materials Project"], "adds_to_formation_energy_eV": 4.36}}, "ground_state": {"method": "r²SCAN", "program": "our DFT code", "energy_above_hull_meV_per_atom": 24, "magnetic_order": "none"}, "notes_on_the_results": {"notes": ["Aligned by the mean electrostatic potential, HSE06's valence-band top lies 0.73 eV below r²SCAN's, and its conduction-band bottom 0.31 eV above r²SCAN's, whose gap is 2.36 eV with the supercell's settings. Unless it is said below, a deep level stays put while those edges move, so its depth changes by that edge's shift.", "The formation energies and levels are from single points in our DFT code with r²SCAN, at the same k-point, on the structures that VASP relaxed: the perfect cell's and the defect's at charges of +2, +1 and 0. The elements' energies are our DFT code's too, as the chemical potentials are. The structures, the spins, the orbitals that decide which states count and the band masses are VASP's. So are r²SCAN's own gap and band edges above.", "The level (+2/+1) is shallow: no deeper state of its electron was found by a search that began in PBEsol, and a hydrogen-like model with a calculated band mass of 0.5 free-electron masses binds it by under 0.01 eV. The level (+1/0) is shallow: no deeper state of its electron was found by a search that began in PBEsol, and a hydrogen-like model with a calculated band mass of 0.5 free-electron masses binds it by under 0.01 eV.", "At a charge of +2, it has 3 O at 2.51 to 2.54 Å and 1 Sr at 2.98 Å, and one Sr atom has moved 2.3 Å away from it.", "These energies put the crystal 24 meV per atom above its competing phases of other formulas, which is within the functional's error, so it is taken as level with them, which narrows the chemical potentials' range or fixes them. From its element at 0 K, whatever else that would form, it costs 0.06 eV less.", "No run was made at a negative charge, since the search stops where PBEsol shows no level of the defect's own for more electrons, so such a state isn't ruled out. At charges of +2 and 0, five of the structures began with this Ba exchanged with a nearby Sr, or in a further void, between cations. Low-lying results were relaxed at neighbouring charges too. The promising ones were relaxed with r²SCAN too, and were to count only where they lay over 0.05 eV below the best other structure. In VASP's runs with r²SCAN, those led to a lower structure than the rest of the search did, by 0.80 eV at +2. At +2 this Ba has taken the place of one Sr, and lies 0.68 Å from that site. So the defect is there really Ba on Sr's site, with an interstitial Sr 2.98 Å away. At +2 that Sr has 4 O at 2.32 Å. No barrier between the forms was calculated, so a higher one may persist, with other levels. With a shallow or a trapped carrier, the defect keeps the form that it has at the charge which binds that carrier. The distortions that might trap a carrier at +2 were sought only on the Ba and the atoms nearest it, which needn't include the displaced Sr. Once this Ba has the site of one Sr, and that atom lies about 4.2 Å away or more, the two are taken as separate defects, and aren't counted here. Those may together cost less.", "Where this defect's charge is +2, an atom has left its site, or a carrier lies some way off, so the defect has no clear centre. The size correction's point charge is then put at whichever of several places, among the defect's parts, makes the correction largest. One point charge describes so extended a defect only roughly, so that energy and its levels are less sure.", "O₂ is taken as no richer than at 1000 K and 1 bar, and all else is at 0 K. With the Fermi level less than 1.33 eV above the valence-band top its energy is below zero, so it would form until it had pushed the Fermi level back."]}, "run_times": {"this_property": ["Our DFT code, r²SCAN single point (8 atoms, 54 k-points): 5 s on 4 vCPUs (AMD EPYC).", "Our DFT code, HSE06 single point with band energies (8 atoms, 54 k-points, bands at 1 k-point): 27 s on 16 vCPUs (AMD EPYC).", "Our DFT code, r²SCAN single point with band energies (8 atoms, 128 k-points, bands at 4 k-points): 7 s on 4 vCPUs (AMD EPYC).", "Our DFT code, r²SCAN DFPT Γ-point phonons, permittivity and Born charges with their ground state (8 atoms, 96 k-points, further k-points of its own for the field's response): 20 s on 16 vCPUs (AMD EPYC).", "pydefect, finite-size charge corrections, 13 runs: 2 to 4 s each on 4 vCPUs, summing to 31 s.", "Our DFT code, r²SCAN single point, 4 runs (1 k-point): from 12 s (49 atoms) to 47 s (49 atoms, charged cell) on 4 vCPUs (Intel Xeon), summing to 1.9 min.", "Its runs, timed or not, include those on the perfect crystal, and any on an element, but not those behind its hull of competing phases."]}}